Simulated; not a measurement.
{"formula": "La3Ir2CuIn3", "space_group": "P-62m", "property": "optical response and colour of a metal", "method": {"name": "r²SCAN", "program": "dft", "known_error": "In our tests on 21 metals, its reflectance near 633 nm missed the measured one by 4 percentage points in the median, but by 19 to 28 in copper, TiN and AuAl₂, and in an earlier test by 38 in VN."}, "notes": ["The spectrum is that of independent particles, without local fields or spin–orbit coupling. The free electrons' damping isn't calculated, but taken as 0.1 eV. The transitions between bands are smeared by 0.1 eV, and their lifetimes, which would smooth peaks and dips, are left out.", "A reflectance is a flat surface's at normal incidence, and the colour is that of its mirror reflection in daylight. They and ε are means over polarisations. The film is free-standing and has that mean ε, and the sunlight is AM1.5G. The sphere is far smaller than the wavelength, and a value for a range is a mean over photon energy.", "r²SCAN misplaces the f levels of La, so the transitions from or to them are unreliable.", "The lowest plasmon is taken as the first energy at which ε₁ rises through zero with an ε₂ under 2, or under 5 if that zero is sharp. The strongest peak of energy loss can lie far higher. Over 8 eV ε₁ often grazes zero, so the plasmon can be many eV wide, and another zero could have counted. Its energy hasn't been tested against measurement."], "structure": {"cell": {"a": 7.585, "c": 4.178}, "sites": [["La", "3f", 0.4205, 0, 0], ["Ir", "2d", "1/3", "2/3", 0.5], ["Cu", "1a", 0, 0, 0], ["In", "3g", 0.7588, 0, 0.5]], "relaxed_in": "r²SCAN", "starting_structure": "a guess, made by putting other elements into another crystal's structure, and relaxing or resizing it with learned potentials"}, "values": {"unscreened_plasma_energy_of_free_electrons_eV": 3.71, "least_unscreened_plasma_energy_over_polarisations_eV": 2.81, "polarisation_of_plasmon_and_onset": "along c", "lowest_plasmon_eV": 12.74, "interband_onset_eV": null, "reflectance_percent": {"450 nm": 53, "550 nm": 52, "633 nm": 59, "650 nm": 60}, "permittivity_at_633_nm": {"ε1": -4.3, "ε2": 20}, "interband_ε2": {"0.5 eV": 63, "0.75 eV": 35, "1 eV": 35, "1.25 eV": 28, "1.5 eV": 28, "2 eV": 19, "3 eV": 15, "5 eV": 7.7}, "plasmonic_quality_−ε1/ε2_at_633_nm": 0.22, "colour_CIELAB": {"L*": 78, "a*": 4, "b*": 1, "C*": 4}, "sunlight_absorbed_by_an_opaque_piece_percent": 41, "daylight_through_a_10_nm_film_percent": 25, "width_of_hyperbolic_range_eV": 0.0, "absorption_of_a_small_sphere_in_water_um2_per_um3": {"400 to 700 nm": 15, "700 to 1350 nm": 5.2}, "mean_interband_ε2_from_800_to_2500_nm": 35}, "ground_state": {"method": "r²SCAN", "program": "dft", "energy_above_hull_meV_per_atom": 0, "magnetic_order": "none"}, "notes_on_the_results": {"notes": ["The free electrons' plasma energy is 3.71 eV (2.8 across c and 5.0 along c). The plasmon is given for light polarised along c, where the crystal conducts best. That polarisation's ε₁ first rises through zero at 1.23 eV, but with an ε₂ of 15 that is too damped to count as a plasmon. The lowest zero that is sharp, or has little loss, is the plasmon at 12.74 eV.", "For light polarised along c, the ε₂ of the transitions between bands is already over 1 at 0.3 eV, the lowest energy that is looked at, so no onset is given. A clear window, in which it stays under 1 just above the plasmon, is looked for only where the plasmon lies under 5 eV.", "At 633 nm, by axis, ε is −7.4 + 19i across c and 2.1 + 21i along c. Depending on the polarisation, it reflects 61% across c and 53% along c, a contrast of 8 points.", "The absorption of a small sphere of it in water has no strong, clear peak between 0.5 and 5 eV, but rises to 69 μm² per μm³ by 5 eV. The sphere's plasmon needs ε₁ near −3.5 and a small ε₂.", "From 1.24 eV to 2.16 eV, ε₁ is negative for one polarisation and positive for another, and that is the widest of several such stretches. But to count as hyperbolic it has to be larger in size than ε₂ in both, and no such range is 0.05 eV wide. Within that stretch it comes nearest at 1.75 eV, where ε is −7.4 + 28i across c and 5.5 + 21i along c."]}, "run_times": {"this_property": ["r²SCAN single point with independent-particle optics (9 atoms, 396 k-points, 105 empty bands, k·p interpolation between the k-points): 74 min on 4 vCPUs (AMD EPYC)."]}}